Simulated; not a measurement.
{"formula": "La2Ni2Sn3", "space_group": "Cmcm", "property": "Bader charges", "method": {"name": "r²SCAN, with Bader's analysis of the density", "program": "our DFT code", "known_error": "In our tests on over 100 crystals, our DFT code's and VASP's mean charges of an element differed by 0.01 e in the median, and by about 0.3 e at most, in perchlorates, where our DFT code's match a calculation with all the electrons."}, "notes": ["Sites are numbered by element in the order of the structure's list, and are given only where an element's atoms differ by 0.05 e or more.", "A Bader charge is not an oxidation state: in a salt it's usually smaller, and in an alloy it also counts how the atoms share the space.", "Our own script averages the atoms' charges, and gives any maximum of the density on a bond between two like atoms of a non-metal or metalloid to those atoms.", "Electrons between the atoms, as in an electride, count as an atom's unless the density has a maximum there.", "The values leave out spin–orbit coupling."], "values": {"mean_charges_e": {"La": 1.38, "Ni": -0.4, "Sn": -0.65}, "charges_of_unlike_sites_e": {"Sn1": -0.26, "Sn2": -0.85}, "mean_basin_volumes_Å3": {"La": 23.0, "Ni": 16.6, "Sn": 28.3}}, "structure": {"cell": {"a": 4.613, "b": 19.651, "c": 7.24}, "sites": [["La", "4c", 0, 0.0447, 0.25], ["La", "4c", 0, 0.8341, 0.25], ["Ni", "8f", 0, 0.2958, 0.5567], ["Sn", "4c", 0, 0.2179, 0.25], ["Sn", "8f", 0, 0.4271, 0.0513]], "relaxed_in": "r²SCAN", "starting_structure": "a calculated one from the Alexandria database"}, "ground_state": {"method": "r²SCAN", "program": "our DFT code", "energy_above_hull_meV_per_atom": 92, "magnetic_order": "none"}, "run_times": {"this_property": ["Our DFT code, r²SCAN single point with Bader charges (14 atoms, 288 k-points): 29 s on 16 vCPUs (Intel Xeon)."]}}